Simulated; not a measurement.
{"formula": "AcAl2AmO6", "space_group": "P4_2/ncm", "property": "effective masses", "method": {"name": "r²SCAN without spin–orbit coupling or phonons, as the bare bands' conductivity masses, averaged over each edge's carriers at 300 K", "program": "The DFT code and BoltzTraP2 26.3.1", "known_error": "Our tests don't cover masses that fail their checks, or that are from a gap under 0.1 eV."}, "notes": ["Carrier masses, by BoltzTraP2 on the DFT code's bands in r²SCAN without spin–orbit coupling, whose gap is 0.06 eV. They are averaged over the carriers in all of a band edge's valleys at 300 K, with one relaxation time. The figures in these notes are only a guide, and aren't given as values.", "Values are capped at 50 mₑ. A heavier mass is only rough, and the interpolation's noise can make it far too light.", "In reality an actinide's 5f bands are much changed by spin–orbit coupling and by correlation, which are left out, so the figures for any edge that is made of them are only a rough guide.", "The remaining notes are on the crystal's structure and ground state.", "Nearly all the compounds of Am from which the hull is built are copies of like elements' compounds, so a missing competing phase is likelier than usual.", "A partly filled 5f shell has several states in r²SCAN, and a calculation can end in one that is up to 0.1 eV per atom above the lowest, with another gap and another ranking of the magnetic orders. An order of the 5f electrons can distort a crystal far more here than it really does: in our tests it strained a cubic one by 3.5%. In our tests against measurement, r²SCAN bound trivalent americium too weakly, by about 0.8 eV for each Am atom, and tetravalent by 0.4. So it can make americium divalent where it really isn't.", "The ground state's moments on americium are the spins alone, without the orbital moments that spin–orbit coupling brings. In trivalent americium, the usual kind, the orbital moment cancels the spin, so americium may really have no moment.", "r²SCAN puts the filled 5f levels of americium too high and the empty ones too low, so the real gap may be much wider than r²SCAN's, as it was by 1.5 to 2 eV in our tests of three dioxides.", "r²SCAN can choose the wrong magnetic order, or give one to a crystal that really has none."], "caution": "Some of these results are doubtful; see the notes after them.", "structure": {"origin_choice": 2, "cell": {"a": 5.369, "c": 15.341}, "sites": [["Al", "4a", 0.75, 0.25, 0], ["Al", "4b", 0.75, 0.25, 0.75], ["Ac", "4e", 0.25, 0.25, 0.1252], ["Am", "4e", 0.25, 0.25, 0.3779], ["O", "4c", 0, 0, 0.5], ["O", "4d", 0, 0, 0], ["O", "8f", 0.75, 0.25, 0.1253], ["O", "8i", 0.0368, 0.0368, 0.2559]], "relaxed_in": "r²SCAN", "starting_structure": "a guess, made by putting other elements into another crystal's structure, with its cell estimated from like compounds, by learned potentials and a fit to DFT's volumes"}, "values": {"electron_mass_mₑ": null, "hole_mass_mₑ": null}, "ground_state": {"method": "r²SCAN", "program": "dft", "energy_above_hull_meV_per_atom": 25, "magnetic_order": "ferromagnetic"}, "notes_on_the_results": {"notes": ["Electrons, whose edge lies at M: 2.48 mₑ in the ab plane and 440 along c, with a harmonic mean of 3.70. Their density-of-states mass, that of one band with both spins which would hold as many carriers as all their valleys do, is 3.83 mₑ. Two bands of one spin meet at the edge, to within 5 meV. The other spin's edge lies about 2.79 eV higher.", "Holes, whose edge lies at Γ: 1.52 mₑ in the ab plane and 1.02 along c, with a harmonic mean of 1.31. Their density-of-states mass, that of one band with both spins which would hold as many carriers as all their valleys do, is 0.76 mₑ. At the edge's own wavevector, the next band of its spin lies 0.26 eV lower. Among the states within 0.1 eV of the edge, that vertical distance falls to about 0.12 eV. The other spin's edge lies about 1.72 eV lower.", "With a gap under 0.1 eV the masses are unsure, since a slight error in the levels could close it, or change a light mass greatly.", "The remaining notes are on the crystal's structure and ground state.", "The crystal's relaxation began in space group Cm with 10 atoms in the primitive cell, and ended within 0.03 Å of the higher symmetry of space group P4_2/ncm."]}, "run_times": {"this_property": ["r²SCAN single point with band energies, 9 runs (40 atoms, 196 k-points, spin-polarised): from 6.2 min (bands at 1 k-point) to 31 min (bands at 269 k-points) on 16 vCPUs (Intel Xeon), summing to 2.3 h.", "BoltzTraP2, band interpolation and Boltzmann transport (40 atoms, 10 bands, 599 irreducible k-points): 18 s on 4 vCPUs (AMD EPYC).", "Together these used 36 vCPU-hours."]}}